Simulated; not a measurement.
{"property": "capture of carriers at a defect's level", "host": "orthorhombic Si₂N₂O", "formula": "Si2N2O", "space_group": "Cmc2_1", "defect": "Co on a site of Si", "symbol": "Co_Si", "level": "(0/-1)", "series": ["Capture at the levels of Co_Si in orthorhombic Si₂N₂O", "Capture at the (0/-1) level of Co_Si in orthorhombic Si₂N₂O, alone and with a neighbouring defect", "Capture at the (0/-1) level of defects on a site of Si in orthorhombic Si₂N₂O", "Capture at the (0/-1) level of Co on a cation's site, in several hosts"], "method": "Every value is calculated by DFT, and not measured, in our plane-wave PAW DFT code. Each is under its method's name: the screened hybrid HSE06; DD-r²SCAN, which is r²SCAN with a share of 1/ε∞ = 0.311 of unscreened exact exchange; the middle-range hybrid HISS; or plain r²SCAN, whose gap is too narrow. The cell has 160 sites, on r²SCAN's lattice, with one mean-value k-point and smooth cutoffs centred on 510 eV (HSE06 and HISS) and 540 eV (DD-r²SCAN and r²SCAN). Each charge's start came from a search of many sites, shapes and spins in r²SCAN and HSE06. HSE06 relaxed those starts. To find two states that a downhill path joins, one charge's structure is then given the other charge and relaxed. Each method relaxed both states at those spins, and followed each along the line through the minima, with closed shells kept unpolarised. Lower electronic states were searched for at both minima's structures, and not at the other points. The points take a looser SCF tolerance than the default, which moved a test's energy by under 0.2 meV. Where the carrier leaves its orbital on the defect, the difference of the two curves is extended as a straight line. Levels have Kumagai and Oba's correction (Phys. Rev. B 89, 195205), and count from that method's own band edges. The ions beyond the cell are added, as a second vibration that a point charge displaces, to the relaxation energies, Huang–Rhys factors, light, barriers and cross-sections. Cross-sections follow Alkauskas, Yan and Van de Walle (Phys. Rev. B 90, 075202), on each method's anharmonic curves. All take HSE06's electron–phonon coupling with the bands within 26 meV of the edge, uncorrected for the cell's charge, and a point charge's Sommerfeld factor at HSE06's harmonic mean mass. That analysis is by our own code. There is no spin–orbit coupling, dispersion term, vibrational entropy or narrowing of the gap by vibrations.", "lab_check": {"result": "This kind missed most of the marks that were set before it was compared with measurements. Only its levels passed. The figures are HSE06's, mostly for Si, Ge and GaN, and no gate oxide or silicon nitride was checked.", "levels": "Passed in HSE06 and DD-r²SCAN, and missed in the other two. 55 of 57 were found, and missed by 0.13 eV on average (10% of the gap), and by up to 0.67. DD-r²SCAN's missed by 0.13, HISS's by 0.18 and r²SCAN's by 0.28. Differences within a host missed by 0.14 eV, which is 90% of their mean size, though those over 0.2 eV had the right sign in 93% of pairs. The only three in oxides (Ga₂O₃ and ZnO) were all about 0.4 eV too shallow (34 to 71% of their depth). HSE06's gaps of GaN and AlN are 8% too narrow, and the other hybrids' 5 to 16% too wide. Oxides' gaps may be further off.", "relaxation_energies": "Missed. 20 were too large by 0.17 eV on average (53% of the measured mean), as an offset and not a factor, and the other hybrids' were larger still. In GaN about 0.07 eV of that comes from how the measured ones are defined. Changes within a host were good to 28%, and those over 0.1 eV had the right sign in 96% of pairs. Ten phonon energies were 37% too low, largely as they leave out the ions beyond the cell.", "light": "Missed. All 16 energies were too low, by 0.45 eV on average (17%; DD-r²SCAN's missed by 12% and HISS's by 11%) and by up to 1.3 in ZnO, though changes over 0.2 eV within a host all had the right sign. Ten widths in GaN were within 11% on average, but their order was unreliable.", "cross_sections": "Missed badly. 30 of 44 got a value. The 16 that release under three times their relaxation energy were off by a median factor of 10, and by up to 10⁵. The other 14 were off by a median factor of about 6,000, and by up to 10¹⁰ or more, nearly all too low, as were all 7 at attractive centres.", "barriers": "Missed. The cross-sections' own had a value for only 11, which missed by 0.02 eV on average, or as much as their size. Of the 16 classical barriers on the curves, 8 were under 0.1 eV, and the rest were 0.12 to 2.3 eV. So a high barrier or a small cross-section here doesn't show that the real capture is slow."}, "known_error": "A random sample, of 69 levels of 25 defects, was repeated in HSE06 in a cell about twice as large, at one k-point. In gaps over 2 eV the levels moved by 0.3% of the gap on average, the relaxation energies by 1.5% of their mean and the barriers by 5% of theirs. In narrower gaps those were 1.3%, 7% and 27%, the last mostly in a few cases. Cross-sections typically moved under twofold, but at worst by over 10⁵ (in Ge). By the later, fuller set of those repeats, about one in nine distances between the minima, and one in seven Huang–Rhys factors, moved by 10% or more. Searching 26 crossings in all coordinates changed their barriers by about 20% of their mean, and lowered 5 by over 0.1 eV. In a small cell, VASP's HSE06 repeated 172 sums of the two relaxation energies to 0.3% of their mean in the wider gaps, and to 0.5% in the narrower. In one more it ended in another electronic state, and was 55% higher. A barrier that rests on an extended curve is rough. Searching 47 defects again, with three times the random moves, found a state that was over 0.1 eV lower at 5 of their 154 stable charges (3%), all in oxides.", "definitions": "Q is the mass-weighted distance along the straight line from the higher charge's minimum (x = 0) to the lower's (x = 1). A charge's relaxation energy is its energy at the other's structure above its own minimum. Its phonon energy is from the cell's curvature along Q about that minimum, and its Huang–Rhys factor counts the phonons in its relaxation. A barrier on the curves is the least classical energy at which the two states meet, with the carrier at its band's edge. Tunnelling or a crossing off the line can make a real activation energy far lower, and a repulsive centre's field adds to it. Marcus's is (released − λ)²/4λ, for the mean relaxation energy λ, where the two are within twofold. A capture is inverted if it releases more than the final charge's relaxation energy. Light's energies are vertical ones, between the level and that band's edge. They're given where they lie in the gap and both charges keep the carrier on the defect, and don't show that it glows. A width is at half height, for a Gaussian. It takes one vibration along the line for all those in the cell, and so is narrower than they would give wherever soft and stiff ones both take part. A cross-section is for direct capture by many phonons alone, into one final structure, and is the coefficient over √(3kT/m), with the density-of-states mass. It leaves out capture through excited or hydrogen-like states, other vibrations, Auger capture and light, so a real one can be far larger. The carrier is taken to be in its band, though many oxides trap holes by themselves. A host's atom between the sites, with an empty site beside it, has sometimes just swung aside by about 1 Å, with its bonds whole. A small v is a vacancy.", "notes_with_values_in_HSE06_unless_they_name_another_method": ["Some of these results are doubtful; see the notes after them."], "band_gap_eV": {"HSE06": 6.6, "DD-r²SCAN": 8.05, "HISS": 7.43, "r²SCAN": 5.63}, "level_above_valence_band_eV": {"HSE06": 1.29, "DD-r²SCAN": 1.81, "HISS": 1.46, "r²SCAN": 1.24}, "distance_between_the_minima_u½Å": {"HSE06": 1.19, "DD-r²SCAN": 1.16, "HISS": 1.28, "r²SCAN": 1.16}, "longest_move_of_an_atom_Å": {"HSE06": 0.14, "DD-r²SCAN": 0.13, "HISS": 0.12, "r²SCAN": 0.13}, "part_of_each_relaxation_energy_from_ions_beyond_the_cell_eV": 0.24, "states": [{"charge": 0, "net_spin_μB": 5, "structure_in_HSE06": "One Co lies on a 4-fold site of Si, with 1 O at 1.78 Å and 3 N at 1.81 to 1.84 Å.", "relaxation_energy_eV": {"HSE06": 0.68, "DD-r²SCAN": 0.74, "HISS": 0.84, "r²SCAN": 0.61}, "phonon_energy_meV": {"HSE06": 51, "DD-r²SCAN": 56, "HISS": 57, "r²SCAN": 48}, "Huang_Rhys_factor": {"HSE06": 10.0, "DD-r²SCAN": 11.0, "HISS": 12.0, "r²SCAN": 9.5}}, {"charge": -1, "net_spin_μB": 4, "structure_in_HSE06": "One Co lies on a 4-fold site of Si, with 1 O at 1.79 Å and 3 N at 1.88 to 1.89 Å.", "relaxation_energy_eV": {"HSE06": 0.69, "DD-r²SCAN": 0.75, "HISS": 0.97, "r²SCAN": 0.63}, "phonon_energy_meV": {"HSE06": 52, "DD-r²SCAN": 56, "HISS": 63, "r²SCAN": 49}, "Huang_Rhys_factor": {"HSE06": 11.0, "DD-r²SCAN": 11.0, "HISS": 13.0, "r²SCAN": 9.7}}], "electron_capture": {"reaction": "Co_Si(0) + e⁻ → Co_Si(-1)", "centre": "neutral", "energy_released_eV": {"HSE06": 5.3, "DD-r²SCAN": 6.24, "HISS": 5.97, "r²SCAN": 4.39}, "barrier_rests_on_an_extended_curve_in": "HISS", "barrier_on_the_curves_eV": {"HSE06": "over 2.5", "DD-r²SCAN": "over 2.5", "HISS": "over 2.5", "r²SCAN": "over 2.5"}, "Marcus's_barrier_eV": {"HSE06": "over 2.5", "DD-r²SCAN": "over 2.5", "HISS": "over 2.5", "r²SCAN": "over 2.5"}, "emitted_light_eV": {"HSE06": 4.61, "DD-r²SCAN": 5.49, "HISS": 5.0, "r²SCAN": 3.76}, "its_width_at_0_K_eV": {"HSE06": 0.55, "DD-r²SCAN": 0.58, "HISS": 0.65, "r²SCAN": 0.53}, "absorbed_light_that_frees_the_carrier_eV": {"HSE06": 5.98, "DD-r²SCAN": 6.98, "HISS": 6.81, "r²SCAN": 5.0}, "doubts_on_the_cross_section": "In HSE06 the capture releases over three times its relaxation energy, where one vibration gives far too little, and other routes usually take over. The coupling along the line is very weak, as it is where symmetry forbids it, so other vibrations, or a band just past the edge, may carry the capture.", "direct_multiphonon_cross_section_at_300_K_cm²": {"HSE06": "under 1e-24", "DD-r²SCAN": "under 1e-24", "HISS": "under 1e-24", "r²SCAN": "under 1e-24"}, "in_HSE06": {"coupling_eV_per_u½Å": 0.0033, "coupling_taken_at": "Co_Si(0)", "Sommerfeld_factor_at_300_K": 1.0}}, "hole_capture": {"reaction": "Co_Si(-1) + h⁺ → Co_Si(0)", "centre": "attractive", "energy_released_eV": {"HSE06": 1.29, "DD-r²SCAN": 1.81, "HISS": 1.46, "r²SCAN": 1.24}, "barrier_rests_on_an_extended_curve_in": "DD-r²SCAN and HISS", "barrier_on_the_curves_eV": {"HISS": "0.1 to 0.2, by where the extension begins"}, "Marcus's_barrier_eV": {"HSE06": 0.14, "DD-r²SCAN": 0.38, "HISS": 0.08, "r²SCAN": 0.16}, "emitted_light_eV": {"HSE06": 0.62, "DD-r²SCAN": 1.07, "HISS": 0.62, "r²SCAN": 0.63}, "its_width_at_0_K_eV": {"DD-r²SCAN": 0.57}, "absorbed_light_that_frees_the_carrier_eV": {"HSE06": 1.99, "DD-r²SCAN": 2.56, "HISS": 2.43, "r²SCAN": 1.87}, "doubts_on_the_cross_section": "The coupling along the line is very weak, as it is where symmetry forbids it, so other vibrations, or a band just past the edge, may carry the capture. An attractive centre often captures much faster through its hydrogen-like states.", "direct_multiphonon_cross_section_at_300_K_cm²": {"HSE06": 1.5e-16, "DD-r²SCAN": 3.8e-18, "r²SCAN": 1.1e-16}, "its_range_among_the_hybrids_in_decades": 1.6, "in_HSE06": {"coupling_eV_per_u½Å": 0.0026, "coupling_taken_at": "Co_Si(0)", "Sommerfeld_factor_at_300_K": 41.0, "coefficient_at_300_K_cm³_per_s": 1.1e-09, "cross_section_cm²": {"150 K": 2.3e-16, "450 K": 1.3e-16}, "its_activation_energy_near_300_K_eV": -0.01}}, "agreement_between_methods": {"the_level_lies": {"in the gap's lower half": "HSE06, DD-r²SCAN, HISS and r²SCAN"}, "the_lower_barrier_on_the_curves_is": {"the hole's": "HSE06, DD-r²SCAN and r²SCAN"}, "the_electron's_capture_is": {"inverted": "HSE06, DD-r²SCAN, HISS and r²SCAN"}, "the_hole's_capture_is": {"inverted": "HSE06, DD-r²SCAN, HISS and r²SCAN"}, "range_of_λ_among_the_hybrids_as_percent_of_its_mean": 28}, "atoms_in_HSE06": {"orbital_that_takes_the_carrier": "By Löwdin's projections at x = 0.5 and one k-point, which can make like atoms differ, it has 76% on Co1 (mostly d) and 8% on N2 (mostly p), and 0% on the half of the atoms that is furthest from the defect.", "bonds_and_near_distances_that_change_most_Å_from_0_to_-1": ["O1–N3 2.93 → 3.07", "N1–Co1 1.814 → 1.880", "N2–Co1 1.834 → 1.884", "N3–Co1 1.839 → 1.885", "Si2–N1 1.724 → 1.680", "N1–Si1 1.721 → 1.679", "Si3–N3 1.715 → 1.678"], "columns": "atom | place at x = 0, in Å from the defect's middle | move to x = 1, in Å | moments at x = 0 and 1, in μB | Bader charges likewise", "nearest_atoms": ["Co1 | 0.00 0.00 0.00 | 0.06 -0.03 0.03 | 3.20 3.05 | 1.66 1.58", "O1 | 1.70 -0.40 0.35 | 0.06 -0.12 -0.02 | 0.27 0.19 | -1.42 -1.49", "N1 | -0.40 0.20 -1.76 | 0.06 -0.02 -0.04 | 0.39 0.17 | -1.95 -2.15", "N2 | -1.04 -1.27 0.81 | -0.07 0.00 0.00 | 0.32 0.16 | -2.01 -2.17", "N3 | -0.40 1.61 0.80 | 0.01 0.03 0.00 | 0.37 0.17 | -1.97 -2.16", "Si1 | -1.33 -1.08 -2.44 | 0.03 0.03 0.02 | 0.04 0.02 | 3.24 3.23", "Si2 | 0.01 1.72 -2.45 | 0.00 -0.03 0.01 | 0.04 0.02 | 3.24 3.24", "Si3 | -1.31 2.82 0.00 | 0.02 -0.02 0.01 | 0.04 0.02 | 3.24 3.24"]}, "curves_in_HSE06": {"columns": "x | Q in u½Å | the cell's energy in eV above its own minimum, of Co_Si(0) | of Co_Si(-1). Brackets mark a point that the curve leaves out, as one charge's electrons are changing their state there or before it, and a dash one that wasn't obtained.", "points": ["-2.42 | -2.87 | 2.600 | 5.153", "-1.78 | -2.11 | 1.401 | 3.419", "-1.16 | -1.38 | 0.601 | 2.090", "-0.57 | -0.67 | 0.141 | 1.097", "0.00 | 0.00 | 0.000 | 0.450", "0.25 | 0.30 | 0.027 | 0.253", "0.50 | 0.59 | 0.109 | 0.113", "0.75 | 0.89 | 0.245 | 0.028", "1.00 | 1.19 | 0.435 | 0.000", "1.56 | 1.85 | 1.043 | 0.140", "2.15 | 2.55 | (1.636) | 0.600", "2.76 | 3.27 | – | 1.400", "3.39 | 4.03 | – | 2.598"]}, "host_crystal": {"primitive_cell_Å": ["0.0000 0.0000 4.8559", "4.4423 2.7505 0.0000", "-4.4423 2.7505 0.0000"], "supercell_matrix": [[-2, 2, 1], [-2, -2, -1], [0, -2, 1]], "nearest_image_Å": 13.5, "means_over_directions_in_r²SCAN": {"optical_permittivity": 3.21, "static_permittivity": 5.98, "mean_longitudinal_optical_phonon_meV": 130}, "masses_of_one_band_and_valley_in_HSE06": {"electron": {"density_of_states": 0.46, "harmonic_mean": 0.46}, "hole": {"density_of_states": 2.3, "harmonic_mean": 2.3}}}, "notes_on_the_results": {"notes_with_values_in_HSE06_unless_they_name_another_method": ["In HISS the curves leave out one or more points at or between the minima, from where the energy or slope breaks from their trend, so barriers beyond that are less sure.", "In HISS a second electron changes its orbital between the two states, so a real capture probably passes through an excited state."]}, "run_times": ["HSE06 relaxation and search for lower electronic states in our DFT code, 3 runs (160 atoms): 27 to 36 s each on one H100.", "HSE06 in our DFT code: both charges' relaxations, the points of both curves, and the searches for lower electronic states (160 atoms): 240 s on one H100.", "HSE06 relaxation of the perfect supercell, and band edges in the primitive cell, in our DFT code (160 atoms): 15 s on one H200.", "HSE06 electron–phonon couplings with the band edges in our DFT code (160 atoms): 82 s on one H100.", "DD-r²SCAN in our DFT code: both charges' relaxations, the points of both curves, and the searches for lower electronic states (160 atoms): 396 s on one H100.", "DD-r²SCAN relaxation of the perfect supercell, and band edges in the primitive cell, in our DFT code (160 atoms): 26 s on one H200.", "HISS in our DFT code: both charges' relaxations, the points of both curves, and the searches for lower electronic states (160 atoms): 363 s on one H100.", "HISS relaxation of the perfect supercell, and band edges in the primitive cell, in our DFT code (160 atoms): 36 s on one H200.", "r²SCAN in our DFT code: both charges' relaxations, the points of both curves, and the searches for lower electronic states (160 atoms): 840 s on 32 vCPUs (AMD EPYC 9755).", "r²SCAN relaxation of the perfect supercell, and band edges in the primitive cell, in our DFT code (160 atoms): 18 s on 32 vCPUs (AMD EPYC)."]}